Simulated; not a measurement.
{"formula": "AgCuNi2F8", "space_group": "Cmmm", "property": "relaxed structure and formation energy", "method": {"name": "r²SCAN+U (U = 2.4 eV on Ni)", "program": "dft", "known_error": "On oxides and halides with a U in our tests, it missed measured formation enthalpies by 0.03 eV per atom and volumes by 1% on average. Its competing phases and elements may have used any of our builds. Put on one zero, their energies agreed within 0.13 meV per atom in nine of ten, but about one magnetic run in fifty ended in another state."}, "notes": ["A learned potential took the relaxation's first steps, and DFT finished it. No distortion of lower symmetry was looked for, except any that an order of spins or orbitals brings, so the crystal may be unstable against one.", "The hull is built from a list of measured and predicted phases of these elements, in the same method. Most of those were relaxed by a learned potential and then loosely by DFT, which in a few left the potential's cell as it was.", "The energies of the metals with a U, and of O₂, F₂ and Cl₂, each have a shift that is fitted to measured formation enthalpies.", "In our tests on fluorides of Cr and Co, the method favoured the metal's higher valence by about 0.2 eV per metal atom, which bears on the energy above the hull.", "The states at the Fermi level are averaged over about 0.1 eV.", "A label such as F1 counts that element's sites, in the structure's order.", "The formation energy is relative to fcc Ag, fcc Cu, Ni's fitted energy and F₂'s fitted energy.", "Our list of phases has no other structure of this formula, so none was compared.", "r²SCAN+U can choose the wrong magnetic order, or give one to a crystal that really has none."], "caution": "Some of these results are doubtful; see the notes after them.", "values": {"formation_energy_eV_per_atom": -1.911, "energy_above_hull_meV_per_atom": 45, "band_gap_eV": 0.0, "states_at_fermi_level_per_eV_per_atom": 0.34, "unenhanced_sommerfeld_coefficient_mJ_per_K2_per_mol_of_atoms": 0.79, "density_g_per_cm3": 5.07, "volume_Å3_per_atom": 12.02, "magnetic_order": "ferrimagnetic", "kind_of_order_is_decided_in_this_method": true, "net_moment_μB_per_formula_unit": 2.0, "dimensions_of_bonding": 3, "is_polar": false, "nearest_neighbours_Å": {"Cu–F": 1.92, "Ni–F": 1.98, "Ag–F": 2.17}, "neighbours": {"Ag": "6 F (2 at 2.17 and 4 at 2.28 Å) [AgF₆ octahedron, angles 72 to 108°]", "Cu": "6 F (4 at 1.92 and 2 at 2.08 Å) [CuF₆ octahedron]", "Ni": "6 F (2 at 1.98, 2 at 2.01 and 2 at 2.06 Å) [NiF₆ octahedron, angles 72 to 104°]", "F1": "2 Ni at 2.06 Å and 1 Ag at 2.17 Å", "F2": "2 Ni at 2.01 Å and 1 Cu at 2.08 Å", "F3": "1 Cu at 1.92 Å, 1 Ni at 1.98 Å (Cu–F–Ni 139°) and 1 Ag at 2.28 Å"}, "shortest_distances_of_other_pairs_Å": {"Ni–Ni": 3.08, "Ag–Cu": 3.21, "Cu–Ni": 3.66, "Ag–Ni": 3.72}, "lowest_mixture_of_other_formulas": [{"formula": "NiF2", "space_group": "P4_2/mnm", "share_of_atoms": 0.5, "formation_energy_eV_per_atom": -2.309, "structure_is_from": "the Materials Project"}, {"formula": "Ag3CuF8", "space_group": "R-3m", "share_of_atoms": 0.333, "formation_energy_eV_per_atom": -1.481, "structure_is_by_analogy": true}, {"formula": "CuF2", "space_group": "P2_1/c", "share_of_atoms": 0.167, "formation_energy_eV_per_atom": -1.847, "structure_is_from": "the Materials Project"}], "energy_above_that_mixture_meV_per_atom": 45}, "structure": {"cell": {"a": 6.643, "b": 6.77, "c": 6.415}, "sites": [["Ag", "2a", 0, 0, 0], ["Cu", "2d", 0, 0, 0.5], ["Ni", "4l", 0, 0.5, 0.2601], ["F", "4i", 0, 0.3207, 0], ["F", "4j", 0, 0.308, 0.5], ["F", "8o", 0.2024, 0, 0.286]], "relaxed_in": "r²SCAN+U (U = 2.4 eV on Ni)", "before_relaxation": {"source": "a calculated one from the Alexandria database", "space_group": "Cmmm", "cell": {"a": 6.719, "b": 6.834, "c": 6.553}, "sites": [["Ag", "2a", 0, 0, 0], ["Cu", "2d", 0, 0, 0.5], ["Ni", "4l", 0, 0.5, 0.2605], ["F", "4i", 0, 0.3224, 0], ["F", "4j", 0, 0.3081, 0.5], ["F", "8o", 0.2005, 0, 0.28]]}}, "notes_on_the_results": {"notes": ["Through its 6 F, Ag shares edges with 2 Cu, and corners with 8 Ni. Through its 6 F, Cu shares edges with 2 Ag, and corners with 8 Ni. Through its 6 F, Ni shares edges with 2 Ni, and corners with 4 Ag and 4 Cu.", "Occupations of the d shells' natural orbitals, out of 1 for each spin, with U = 2.4 eV on Ni: Ni, majority 1.00 × 3, 0.99, 0.98 and minority 1.00 × 3, 0.11, 0.10.", "The electrons with a U may settle in several states, and this is the lowest that a search found in this cell.", "Its Fermi level lies about 0.3 eV below a gap of about 0.4 eV, with 1 hole between them for every 12 atoms.", "The crystal comes out as a metal with its U, which suits insulators: a U favours moments, and an order of charges or orbitals that would open a gap can be missed."]}, "run_times": {"relaxation_and_ground_state": ["The learned potential PET-OMat, first guess at the structure, which DFT may not use (12 atoms): 10 s on 4 vCPUs (AMD EPYC).", "r²SCAN+U single point, 13 runs (12 atoms): from 8 s (32 k-points, spin-polarised, light settings) to 28 s (192 k-points, spin-polarised, light settings) on 4 vCPUs (AMD EPYC), summing to 3.9 min.", "r²SCAN+U single point, 14 runs (spin-polarised): from 9 s (24 atoms, 96 k-points, light settings) to 44 s (24 atoms, 128 k-points, light settings) on 16 vCPUs (AMD EPYC), summing to 4.7 min.", "r²SCAN+U search for the lowest filling of the orbitals, 2 runs (12 atoms, 3×3×3 k-mesh, spin-polarised, light settings): 10 to 27 s each on 4 vCPUs (AMD EPYC).", "r²SCAN+U relaxation, 2 runs (12 atoms, 256 k-points, spin-polarised): 14 s (5 steps) and 22 s (6 steps) on 16 vCPUs (AMD EPYC).", "r²SCAN+U single point with band energies, 2 runs (12 atoms, 640 k-points, spin-polarised): 18 s (bands at 8 k-points) and 37 s (bands at 244 k-points) on 16 vCPUs (AMD EPYC).", "Together these used 2.0 vCPU-hours."]}}